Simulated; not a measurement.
{"formula": "MgSnO3", "space_group": "R3c", "property": "point defect", "of": {"defect": "V on Sn's site"}, "method": {"name": "r²SCAN supercell at one k-point, searched from several starting structures in PBEsol, relaxed in VASP, given its energies by single points in our DFT code, corrected for its size, and set against HSE06's band edges", "program": "VASP 6.6.1 for the supercells' structures, with our DFT code for their energies, our DFT code for the band edges and the permittivity, and pydefect 0.10.1 for the correction", "known_error": "Twenty-nine levels of Ti to Cu, nearly all in tetrahedral semiconductors, were 0.2 eV from measured ones on average, but both in gaps of over 3.5 eV were 0.8 too high; formation energies were 0.5 eV off for Schottky and Frenkel pairs, nearly all in halides, and a like calculation of neutral oxygen vacancies was 0.8 eV off. All those tests but the oxygen vacancies' had VASP's energies for the supercells, and not our DFT code's. The cells weren't relaxed again in our DFT code, which would usually change the energies only slightly. A capture's relaxation and emission peak are more sensitive to that."}, "notes": ["Charges from +1 to −1 were calculated, in a supercell of 80 atoms whose images lie 10.5 Å apart. There, at one mean-value k-point, away from Γ, VASP relaxed 13 defect structures with PBEsol, and then, with r²SCAN, the best at each charge that the defect held. A relaxation stops, often at its first step in the second functional, once it is predicted to gain under 4 meV more in the first or 8 meV in the second, and that gain is counted. One that runs out of steps may have up to 50 meV left. The size correction (after Kumagai and Oba) uses a static permittivity of 9.7 to 12.4 by axis.", "The remaining notes are on the crystal's structure and ground state.", "The gap in r²SCAN is typically 20 to 30% too narrow, by our tests."], "caution": "Some of these results are doubtful; see the notes after them.", "structure": {"cell": {"a": 5.238, "c": 14.04}, "sites": [["Mg", "6a", 0, 0, 0], ["Sn", "6a", 0, 0, 0.2091], ["O", "18b", 0.0355, 0.3635, 0.2741]], "relaxed_in": "r²SCAN", "starting_structure": "a calculated one from the Alexandria database"}, "values": {"host_band_gap_eV": 4.14, "stable_charges": [1, 0, -1], "transition_levels": [{"charges": "+1/0", "above_valence_band_eV": 2.95, "below_conduction_band_eV": 1.19}, {"charges": "0/-1", "above_valence_band_eV": 3.76, "below_conduction_band_eV": 0.38}], "formation_energy_with_fermi_level_at_valence_band_top_eV": {"+1": -2.26, "0": 0.69, "-1": 4.45}, "formation_energy_with_fermi_level_in_mid_gap_eV": -0.19, "growth_for_these_energies": {"favours_the_defect": "most", "chemical_potentials_from_elements_at_0_K_eV": {"V": -2.48, "Sn": 0.0}, "in_equilibrium_with": ["the phases into which the crystal would decompose, in its place", "solid MgVO₃ from the Materials Project"]}, "unpaired_electrons": {"+1": 0, "0": 1, "-1": 2}, "capture_of_a_carrier": {"charge_before": 0, "captures": "hole", "zero_phonon_line_eV": 2.95, "relaxation_energy_eV": 0.99, "mean_phonon_energy_meV": 69, "huang_rhys_factor": 14.3, "classical_barrier_to_nonradiative_capture_eV": 0.96, "emission_peak_if_radiative_eV": 1.96, "emission_width_at_300_K_eV": 0.66}}, "ground_state": {"method": "r²SCAN", "program": "our DFT code", "energy_above_hull_meV_per_atom": 6, "magnetic_order": "none"}, "notes_on_the_results": {"notes": ["Aligned by the mean electrostatic potential, HSE06's valence-band top lies 0.81 eV below r²SCAN's, and its conduction-band bottom 0.13 eV above r²SCAN's, whose gap is 3.20 eV with the supercell's settings. These values leave out spin–orbit coupling, which hardly changes the ground state's gap. Unless it is said below, a deep level stays put while those edges move, so its depth changes by that edge's shift.", "The formation energies and levels are from single points in our DFT code with r²SCAN, at the same k-point, on the structures that VASP relaxed: the perfect cell's and the defect's at charges of +1, 0 and −1. The elements' energies are our DFT code's too, as the chemical potentials are. The structures, the spins, the orbitals that decide which states count and the relaxation that follows a capture are VASP's. So are r²SCAN's own gap and band edges above, and the energy by which the perfect crystal traps a carrier, which therefore compares only roughly with the energies here.", "At a charge of +1, it has 6 O at 1.79 to 2.07 Å, where Sn had 6 O at 2.03 to 2.13 Å. At a charge of 0, with one unpaired electron and 90% of the atoms' spin on one V, it has 6 O at 1.82 to 2.08 Å, where Sn had 6 O at 2.03 to 2.13 Å. At a charge of −1, with two unpaired electrons and 96% of the atoms' spin on one V, it has 6 O at 2.01 to 2.11 Å, where Sn had 6 O at 2.03 to 2.13 Å.", "These energies put the crystal 6 meV per atom above its competing phases of other formulas, which is within the functional's error, so it is taken as level with them, which narrows the chemical potentials' range or fixes them.", "At a charge of 0 the defect can capture a hole from the valence-band top, which frees 2.95 eV. The atoms then move, by 1.6 amu^½ Å in mass-weighted distance, and give 0.99 eV to phonons, so the emission peaks at 1.96 eV. Of that relaxation, 0.36 eV is the correction for the cell's size, mostly for the ions' polarisation beyond it. The motion and its forces are only those within the cell. By the forces that set off that motion, the phonons' mean energy is 69 meV, and so the Huang–Rhys factor is 14. That makes the band 0.62 eV wide at half its height in the cold, and 0.66 eV at 300 K. The two states' parabolas cross 0.96 eV up, which is the classical barrier to capture without light. Any error in HSE06's gap passes into these energies. Stiff modes rule the phonons' mean energy, so the Huang–Rhys factor is a lower bound. This isn't the light of a transition within V's own d or f shells, which wasn't calculated. The hole is taken from its band's edge, though by this method it first traps itself in this crystal, by 0.67 eV, which would lower the zero-phonon line by as much. In our tests in GaN, this method's emission peaks were 0.15 to 0.9 eV too low.", "At a charge of −1 at least one starting structure didn't settle, or rearranged the whole cell, and is left out. Where V has a partly filled d or f shell, its levels are less sure, since r²SCAN misplaces such a shell.", "O₂ is taken as no richer than at 1000 K and 1 bar, and all else is at 0 K. With the Fermi level less than 2.26 eV above the valence-band top its energy is below zero, so it would form until it had pushed the Fermi level back.", "Only the nearest neighbours are listed, so longer bonds may be left out. HSE06 often makes so wide a gap too narrow, by a few tenths of an eV or, in the widest, by over 2 eV, so levels may lie further from one edge or both than is given, and one just inside the true gap may be missed. The edges' error also passes into the formation energies of charged states, and of those with a shallow or localised carrier."]}, "run_times": {"this_property": ["Our DFT code, r²SCAN single point, 5 runs: from 7 s (10 atoms, 108 k-points) to 89 s (80 atoms, 1 k-point, spin-polarised, charged cell) on 4 vCPUs, summing to 4.6 min.", "Our DFT code, HSE06 single point with band energies (10 atoms, 4×4×4 k-mesh, bands at 2 k-points): 19 s on 16 vCPUs (AMD EPYC).", "Our DFT code, r²SCAN single point with band energies (10 atoms, 196 k-points, bands at 4 k-points): 9 s on 4 vCPUs (AMD EPYC).", "Our DFT code, r²SCAN DFPT Γ-point phonons, permittivity and Born charges with their ground state (10 atoms, 108 k-points, further k-points of its own for the field's response): 22 s on 16 vCPUs (AMD EPYC).", "pydefect, finite-size charge corrections, 13 runs: 2 to 3 s each on 4 vCPUs, summing to 27 s.", "Its runs, timed or not, include those on the perfect crystal, and any on an element, but not those behind its hull of competing phases."]}}